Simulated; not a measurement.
{"conductor": "TiAl (L10)", "space_group": "P4/mmm (123)", "shape": "a free-standing (111) film", "atoms_in_the_bare_cut's_repeat": "Al3Ti3", "nominal_thickness_nm_at_r²SCAN's_lattice": 0.69, "series": ["The (111) films of TiAl (L10)", "Conductors' bare films of about 0.7 nm in thickness"], "about": "The ballistic conductance counts the channels that are open along the current, with the atoms at rest. It's the most that this perfect periodic structure could pass, with ideal contacts, and isn't a resistivity: a real line conducts far less once it's longer than a mean free path, and roughness can scatter its surface's states most.", "method": "Plane-wave PAW DFT in VASP, in r²SCAN, PBEsol and RPBE, at 450 eV, with the datasets Al and Ti_pv, about 15 Å of vacuum and no dipole correction. The structure is r²SCAN's, and in PBEsol and RPBE it's scaled evenly to that method's own bulk volume, without being relaxed again. The self-consistent run, which gives the work function, has a Gaussian smearing of 0.06 eV, and k-points that span 60 Å or more. In its fixed potential we took the bands and their slopes at 1384 k-points in r²SCAN, on a mesh that is 3 times as fine near the Fermi level. Our own script then continued each level linearly across its cell of that mesh, found the chemical potential at 300 K, and averaged the number of open channels over the electrons' energies. The bulk's values are calculated likewise, along the same direction. The nominal thickness is that of a layer that holds the conductor's atoms at the bulk's mean volume for an atom. The excess energy is at 0 K, over as much of the bulk crystal as its atoms make. 1 fΩ m² is 10⁻¹⁵ Ω m², and one quantum is 77.5 µS.", "structure_found_by": "It's a flat cut through the crystal. It keeps r²SCAN's bulk lattice along its plane, in the shortest repeat. PBEsol relaxed all its atoms, both as cut and from a shaken start with no symmetry. The shaken one ended no lower, to within 4 meV, so r²SCAN then relaxed the other. Longer repeats and other packings weren't searched, so it needn't be the lowest form, and a real film might reconstruct or break up. r²SCAN's relaxation has 0.1 eV of smearing, and k-points that span 40 Å or more. With those it also tried a start with parallel moments and one with mixed signs. The cell is 0.236 eV lower with moments, so it was relaxed again with them, and the other methods start from those. Each method's final run also started from larger moments, whose state is taken, with no further relaxation, if it's over 3 meV lower. Another magnetic order may be lower still.", "tests": "Our sums gave free electrons' exact conductance within 1% in one, two and three dimensions, but they can miscount at a node or a small gap, usually upwards, unless the mesh there is very fine. Several metals' bulk conductances are within about 1% of those that a second code, our DFT code, gave by another method, and CoSi's and CuAl2's within 3%. A finer mesh moved most tested bulks' by at most about 1%. In seven films, of Cu, Ru, Mo, NiAl, MoP, CoSi and NbAs, a cutoff of 600 eV, 5 Å more vacuum, denser k-points or a finer mesh for the bands moved r²SCAN's conductance by at most 1.1%, its excess energy by 0.4% and its work function by 0.03 eV (0.7%). ", "lab_check": "The conductance hasn't been checked against measurements. The work functions missed our check, on 24 clean faces of ten elements, in films of 1.5 nm or more, against Derry, Kern and Worth's recommended values (as arXiv:1902.07811 quotes them). On average r²SCAN's were 0.28 eV (5.9%) off, PBEsol's 0.20 eV (4.2%) and RPBE's 0.41 eV (8.7%), mostly too low, where our mark was 5%. Their changes between faces were 38 to 43% off, against a mark of 35%, though about 89% had the right sign.", "doubts": ["Its planes and directions are indexed in the four-atom, face-centred cell.", "Some of these results are doubtful; see the notes after them."], "results": {"r²SCAN": {"ballistic_conductance_along": {"[1-10]": {"in_quanta_of_2e2_over_h_per_nm_of_width": 3.34, "per_area_of_the_cross_section_per_fOhm_m2": 0.373, "the_bulk's_per_fOhm_m2": 0.841, "over_the_bulk's": 0.444, "quanta_with_the_chemical_potential_shifted_by_eV": {"-0.2": 4.35, "-0.1": 3.8, "+0.1": 3.69, "+0.2": 4.36}, "percent_in_the_up_spin": 57, "conductivity_over_the_bulk's_if_all_states_had_one_lifetime": 0.314}, "[11-2]": {"in_quanta_of_2e2_over_h_per_nm_of_width": 4.65, "per_area_of_the_cross_section_per_fOhm_m2": 0.52, "the_bulk's_per_fOhm_m2": 0.796, "over_the_bulk's": 0.653, "quanta_with_the_chemical_potential_shifted_by_eV": {"-0.2": 4.41, "-0.1": 4.56, "+0.1": 4.95, "+0.2": 4.84}, "percent_in_the_up_spin": 64, "conductivity_over_the_bulk's_if_all_states_had_one_lifetime": 0.556}}, "density_of_states_at_the_chemical_potential_per_eV_and_atom_of_the_conductor": 0.59, "the_bulk's_density_of_states": 0.778, "work_function_eV": 4.37, "excess_energy_eV_per_atom": 0.498, "excess_energy_per_nominal_surface_J_m2": 1.72, "moments_in_the_atoms'_spheres_muB": {"least": -0.02, "most": 1.04, "sum": 2.3}}, "PBEsol": {"lengths_scaled_by": 0.9942, "ballistic_conductance_along": {"[1-10]": {"in_quanta_of_2e2_over_h_per_nm_of_width": 7.08, "per_area_of_the_cross_section_per_fOhm_m2": 0.796, "the_bulk's_per_fOhm_m2": 0.887, "over_the_bulk's": 0.897, "quanta_with_the_chemical_potential_shifted_by_eV": {"-0.2": 6.96, "-0.1": 7.1, "+0.1": 6.51, "+0.2": 5.49}, "percent_in_the_up_spin": 45, "conductivity_over_the_bulk's_if_all_states_had_one_lifetime": 0.575}, "[11-2]": {"in_quanta_of_2e2_over_h_per_nm_of_width": 5.72, "per_area_of_the_cross_section_per_fOhm_m2": 0.643, "the_bulk's_per_fOhm_m2": 0.84, "over_the_bulk's": 0.765, "quanta_with_the_chemical_potential_shifted_by_eV": {"-0.2": 4.36, "-0.1": 4.68, "+0.1": 6.59, "+0.2": 6.17}, "percent_in_the_up_spin": 50, "conductivity_over_the_bulk's_if_all_states_had_one_lifetime": 0.473}}, "density_of_states_at_the_chemical_potential_per_eV_and_atom_of_the_conductor": 1.2, "the_bulk's_density_of_states": 0.891, "work_function_eV": 4.35, "excess_energy_eV_per_atom": 0.539, "excess_energy_per_nominal_surface_J_m2": 1.89, "moments_in_the_atoms'_spheres_muB": {"least": 0.0, "most": 0.11, "sum": 0.25}, "another_state_of_the_spins": {"from": "larger starting moments", "moments_muB": {"least": 0.0, "most": 0.36, "sum": 0.85}}}, "RPBE": {"lengths_scaled_by": 1.0112, "ballistic_conductance_along": {"[1-10]": {"in_quanta_of_2e2_over_h_per_nm_of_width": 5.05, "per_area_of_the_cross_section_per_fOhm_m2": 0.558, "the_bulk's_per_fOhm_m2": 0.842, "over_the_bulk's": 0.663, "quanta_with_the_chemical_potential_shifted_by_eV": {"-0.2": 4.58, "-0.1": 4.52, "+0.1": 5.36, "+0.2": 5.83}, "percent_in_the_up_spin": 41, "conductivity_over_the_bulk's_if_all_states_had_one_lifetime": 0.43}, "[11-2]": {"in_quanta_of_2e2_over_h_per_nm_of_width": 4.88, "per_area_of_the_cross_section_per_fOhm_m2": 0.539, "the_bulk's_per_fOhm_m2": 0.798, "over_the_bulk's": 0.675, "quanta_with_the_chemical_potential_shifted_by_eV": {"-0.2": 4.61, "-0.1": 4.64, "+0.1": 5.07, "+0.2": 5.86}, "percent_in_the_up_spin": 56, "conductivity_over_the_bulk's_if_all_states_had_one_lifetime": 0.479}}, "density_of_states_at_the_chemical_potential_per_eV_and_atom_of_the_conductor": 0.951, "the_bulk's_density_of_states": 0.905, "work_function_eV": 4.2, "excess_energy_eV_per_atom": 0.458, "excess_energy_per_nominal_surface_J_m2": 1.55, "moments_in_the_atoms'_spheres_muB": {"least": -0.01, "most": 0.71, "sum": 1.59}}}, "agreement_on_the_conductance_per_area": {"[1-10]": {"range_across_methods_as_percent_of_their_mean": 73, "it_is": "below the bulk's in every method"}, "[11-2]": {"range_across_methods_as_percent_of_their_mean": 22, "it_is": "below the bulk's in every method"}}, "inside_the_film": {"about": "In r²SCAN. The shares of the conductance along [1-10] weigh each state by its projections on the atoms' spheres, which favour d orbitals.", "layers": 3, "spacings_of_the_top_layers_in_the_bulk_and_here_A": [[2.312, 2.316], [2.312, 2.316]], "percent_of_the_conductance_by_layer_from_the_top": [["AlTi", 35.1], ["AlTi", 29.7], ["AlTi", 35.1]]}, "structure_in_r²SCAN": {"repeat_A": [[2.8119, 0.0, 0.0], [0.0, 4.9412, 0.0]], "currents'_directions": {"[1-10]": [1.0, 0.0, 0.0], "[11-2]": [0.0, 1.0, 0.0]}, "atoms_A": [["Al", 2.812, 3.405, 7.41], ["Ti", 1.406, 0.907, 7.558], ["Al", 2.812, 0.0, 9.8], ["Ti", 1.406, 2.471, 9.8], ["Al", 2.812, 1.536, 12.19], ["Ti", 1.406, -0.907, 12.042]], "their_moments_muB": [-0.01, 1.04, -0.02, 0.26, -0.01, 1.04]}, "notes_on_the_results": {"doubts": ["It has moments in r²SCAN, unlike the bulk in these runs. r²SCAN tends to overestimate a metal's moments, so they may be too large or spurious.", "The methods differ by over half on the largest moment, which is part of their spread.", "In PBEsol two starts ended in different states of the spins. "]}, "run_times": ["r²SCAN relaxation of a bulk crystal, in VASP (2 atoms): 24 s on 16 vCPUs (AMD EPYC).", "r²SCAN bands of a bulk crystal, in VASP (2 atoms): 629 s on 16 vCPUs (Intel Xeon).", "PBEsol relaxation of a bulk crystal, in VASP, 2 runs (2 atoms): 21 to 22 s each on 16 vCPUs (AMD EPYC).", "PBEsol bands of a bulk crystal, in VASP (2 atoms): 284 s on 16 vCPUs (AMD EPYC).", "RPBE relaxation of a bulk crystal, in VASP, 2 runs (2 atoms): 9 to 23 s each on 16 vCPUs (AMD EPYC).", "RPBE bands of a bulk crystal, in VASP (2 atoms): 62 s on 16 vCPUs (AMD EPYC).", "PBEsol relaxation of a film, in VASP, 2 runs (6 atoms): 62 to 187 s each on 16 vCPUs (AMD EPYC).", "r²SCAN relaxation of a film, in VASP, 2 runs (6 atoms): 361 to 696 s each on 16 vCPUs (AMD EPYC).", "r²SCAN single point of a film, in VASP, 3 runs (6 atoms): 200 to 464 s each on 16 vCPUs (AMD EPYC, Intel Xeon).", "r²SCAN bands of a film, in VASP (6 atoms): 3,996 s on 16 vCPUs (AMD EPYC).", "r²SCAN single point of a bulk crystal, in VASP (2 atoms): 210 s on 16 vCPUs (AMD EPYC).", "PBEsol bands of a film, in VASP (6 atoms): 2,365 s on 16 vCPUs (AMD EPYC).", "PBEsol single point of a film, in VASP (6 atoms): 295 s on 16 vCPUs (AMD EPYC).", "PBEsol single point of a bulk crystal, in VASP (2 atoms): 55 s on 16 vCPUs (AMD EPYC).", "RPBE bands of a film, in VASP (6 atoms): 2,059 s on 16 vCPUs (AMD EPYC).", "RPBE single point of a film, in VASP (6 atoms): 129 s on 16 vCPUs (AMD EPYC).", "RPBE single point of a bulk crystal, in VASP (2 atoms): 95 s on 16 vCPUs (Intel Xeon)."]}